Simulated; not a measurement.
{"formula": "Ta2Ru3Ga", "space_group": "Cmmm", "property": "Mössbauer parameters", "of": {"nucleus": "99Ru"}, "method": {"name": "r²SCAN", "program": "dft", "known_error": "In our tests its isomer shifts missed 11 measured ones by 0.06 mm/s on average, of a range of 1.9."}, "notes": ["The parameters are for atoms at rest. Velocities are for the γ ray of 89.4 keV. The coupling is eQVzz, for the excited level's tabulated quadrupole moment Q of +231 mb (Stone, IAEA, INDC(NDS)-0833, 2021). A site's number counts its element's sites in the structure's order.", "The isomer shift is against Ru metal, from the density at the nucleus by a straight line that is fitted to the measured shifts of 11 sites. Four of those are complex ions, which we calculated in salts of our own choice. We haven't compared this nucleus's calculated couplings with measured ones.", "Spin–orbit coupling is left out, which can move the gradients at and beside Ta. In our tests it moved some heavy elements' by next to nothing, and Bi's in Bi₂Se₃ by over half.", "Where the asymmetry is near 1, the signs and Vzz's axis say little."], "caution": "Some of these results are doubtful; see the notes after them.", "structure": {"cell": {"a": 4.327, "b": 13.018, "c": 3.19}, "sites": [["Ta", "4i", 0, 0.3365, 0], ["Ru", "2c", 0.5, 0, 0.5], ["Ru", "4j", 0, 0.1663, 0.5], ["Ga", "2a", 0, 0, 0]], "relaxed_in": "r²SCAN", "starting_structure": "a calculated one from the Alexandria database"}, "values": {"sites": {"Ru1": {"isomer_shift_mm_per_s": -0.35, "quadrupole_coupling_mm_per_s": 0.23, "Vzz_1e21_V_per_m2": 3.0, "asymmetry": 1.0}, "Ru2": {"isomer_shift_mm_per_s": -0.18, "quadrupole_coupling_mm_per_s": -0.11, "Vzz_1e21_V_per_m2": -1.48, "asymmetry": 0.64, "Vzz_axis": "along b"}}, "mean_isomer_shift_mm_per_s": -0.24}, "ground_state": {"method": "r²SCAN", "program": "dft", "energy_above_hull_meV_per_atom": 98, "magnetic_order": "none"}, "notes_on_the_results": {"notes": ["At Ru1 the asymmetry is so near 1 that the quadrupole coupling and Vzz have no sign.", "By Löwdin's projections, Ru1's d orbitals hold 7.44 electrons, and dxy + dx²−y² − (dxz + dyz)/2 − dz² is −0.03, with z along the axis of Vzz; Ru2's d orbitals hold 7.37 electrons, and dxy + dx²−y² − (dxz + dyz)/2 − dz² is −0.02, with z along the axis of Vzz. These counts move charge from anions to cations, so they compare only between sites with like neighbours, and to about 0.03 electron. A positive imbalance makes Vzz more positive, but uneven p orbitals, which aren't counted, often outweigh it."]}, "run_times": {"this_property": ["r²SCAN single point with electric field gradients (6 atoms, 4,500 k-points): 17 s on 16 vCPUs (Intel Xeon).", "r²SCAN single point with electric field gradients (6 atoms, 2,112 k-points): 29 s on 4 vCPUs (Intel Xeon).", "r²SCAN single point (6 atoms, 972 k-points): 23 s on 4 vCPUs (Intel Xeon).", "Together these used 8.0 vCPU-minutes."]}}